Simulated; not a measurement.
{"material": "amorphous SiO₂", "defect": "Au in place of Si", "method": "These results are calculated by density functional theory, in the hybrid HSE06 unless a key names another functional. The film is modelled by 6 periodic cells, with no surface, which were chosen from 12 for a low energy, a wide gap and few dangling bonds. First the learned potential PET-MAD-S 1.6 quenched them from the melt at about 80 K/ps, with springs to keep hot anions from pairing. r²SCAN then aged each by keeping whichever of over 100 local disturbances lowered it, and r²SCAN+rVV10 relaxed it to zero stress. Plain r²SCAN then relaxed its atoms once more. Each site is a random Si atom of a cell. The film only relaxes about the defect, and isn't melted or annealed with it, so an impurity that was there during growth may be bonded otherwise. Our plane-wave PAW DFT code relaxed each charge at fixed volume and spin, first in r²SCAN (500 eV) from distorted starts and from the neighbouring charges' structures, and then in HSE06 (450 eV) from the best of those, at the k-point (¼, ¼, ¼), with Γ too for the band edges. Spin–orbit coupling and zero-point motion are left out. Charged cells have Kumagai and Oba's correction, and vertical levels that of Gake et al., both in our own code, with the film's dielectric constants from perturbation theory in r²SCAN, at Γ in one to three of its cells.", "known_error": "In our tests, mostly on vacancies, H and main-group guests in oxides and nitrides, a site's thermodynamic level in HSE06 moved by 0.05 eV in VASP at the same structures (root mean square), by 0.2 in a cell four times as large, and by 0.2 with 60% more starts, which moved a mean of six sites by 0.1. Most hardly moved, and a few by 1 eV or more. Those starts moved HSE06's vertical levels by 0.4 eV, and formation energies in both HSE06 and r²SCAN by 0.2, apart from two sites in Si₃N₄. Where we compared them, HSE06's gaps of such cells lay from about 1.5 eV under measured ones (SiO₂ and AlN) to about 1 over (Nb₂O₅), so whether a level near an edge is in a real film's gap isn't settled.", "check_against_measurements": "In HSE06, eleven vertical levels in amorphous oxides were 0.9 eV from measured absorption, photoemission and detrapping energies (root mean square), which misses our bar of 0.6, though an absorption also has the attraction that these leave out. The error in a change was 1.2 eV, against 2.1 for predicting none. HSE06's thermodynamic levels in two silicate glasses failed against redox potentials in melts: under 80% of pairs were in order, and changes were worse than predicting none. A melt compensates each charge and these cells don't, and the errors follow the defect's charge, by about 1 eV for each unit.", "warnings": ["Some of these results are doubtful; see the notes after them."], "definitions": "A level is the Fermi level at which two relaxed charges are equal in energy, whatever barrier lies between them. A vertical level keeps the atoms of its first charge, and has no attraction between electron and hole. Each method's edges are its own highest filled and lowest empty levels of the same cell with nothing added. They can be tail states, and they and the film's own traps can lie on the miscoordinated atoms that a fast quench leaves. U is the level at which a charge gains an electron less that at which it loses one. It is given only at sites where every carrier is on or beside the defect, and the spin on the Au changes in both steps with no bond between anions made or broken, so its mean needn't be the difference of the mean levels. A carrier counts as spread if under about half of it lies in a sphere of 15 atoms' volume. So small a cell can't hold a shallow, hydrogen-like state. A state with no unpaired electron is spin-restricted. Each method has its own state of each charge, which is the lowest that it found, except that one with a spread carrier has to be 0.7 eV lower to count, and one with a carrier trapped elsewhere 0.5 eV. Charges that weren't tried can be lower, as the film itself can trap further carriers. A bond is any contact within 0.45 Å of the covalent radii's sum that no third atom bridges at over 80°. Formation energies have the Fermi level at the method's own valence edge, and exchange atoms with fcc Au and Si. They leave out what the glass itself gained, where undoing the defect shows a gain. If the Au held all the change, its formal valence would be the charge plus 4.", "charges_tried": ["0", "−1", "−2"], "charges_left_out_as_too_large_for_the_cell": ["−3"], "sites": 6, "levels": [{"charges": "0/−1", "above_valence_edge_in_hse06_ev": {"mean": 2.29, "standard_deviation": 0.15, "sites": 6}, "below_conduction_edge_in_hse06_ev": {"mean": 5.2, "standard_deviation": 0.18, "sites": 6}, "above_valence_edge_by_site_in_hse06_ev": [2.13, 2.37, 2.26, 2.22, 2.56, 2.21], "above_valence_edge_where_all_carriers_are_on_or_beside_the_defect_in_hse06_ev": {"mean": 2.31, "standard_deviation": 0.17, "sites": 5}, "above_valence_edge_in_r2scan_ev": {"mean": 1.68, "standard_deviation": 0.14, "sites": 6}, "notes_on_hse06": ["At 2 of the 6 sites the spin changes on the atoms beside the Au, and hardly on the Au itself.", "At 1 of the 6 sites a carrier lies mainly on the film's atoms beyond the defect's first neighbours at charge 0, in a trap that the film has anyway or that the defect made."]}, {"charges": "−1/−2", "above_valence_edge_in_hse06_ev": {"mean": 5.67, "standard_deviation": 0.52, "sites": 6}, "below_conduction_edge_in_hse06_ev": {"mean": 1.83, "standard_deviation": 0.49, "sites": 6}, "above_valence_edge_by_site_in_hse06_ev": [6.54, 5.87, 5.48, 5.09, 5.26, 5.77], "above_valence_edge_in_r2scan_ev": {"mean": 4.78, "standard_deviation": 0.48, "sites": 6}}], "vertical_levels": [{"from_charge": "0", "to_charge": "−1", "above_valence_edge_in_hse06_ev": {"mean": 3.86, "standard_deviation": 0.95, "sites": 5}, "below_conduction_edge_in_hse06_ev": {"mean": 3.64, "standard_deviation": 0.97, "sites": 5}, "above_valence_edge_by_site_in_hse06_ev": [2.91, 4.91, 3.43, null, 4.86, 3.21], "notes_on_hse06": ["At 1 of the 6 sites there is no value, as a carrier lay away from the defect, the orbital nearest the gap wasn't the defect's, the changed state wasn't found on it, or a calculation failed. The mean leaves such sites out."]}, {"from_charge": "−1", "to_charge": "0", "above_valence_edge_in_hse06_ev": {"mean": 1.28, "standard_deviation": 0.18, "sites": 5}, "below_conduction_edge_in_hse06_ev": {"mean": 6.22, "standard_deviation": 0.17, "sites": 5}, "above_valence_edge_by_site_in_hse06_ev": [1.4, 1.42, 0.97, null, 1.34, 1.28], "notes_on_hse06": ["At 1 of the 6 sites there is no value, as a carrier lay away from the defect, the orbital nearest the gap wasn't the defect's, the changed state wasn't found on it, or a calculation failed. The mean leaves such sites out."]}, {"from_charge": "−1", "to_charge": "−2", "above_valence_edge_in_hse06_ev": {"mean": 7.82, "standard_deviation": 0.66, "sites": 6}, "below_conduction_edge_in_hse06_ev": {"mean": -0.32, "standard_deviation": 0.65, "sites": 6}, "above_valence_edge_by_site_in_hse06_ev": [8.35, 7.9, 7.46, 6.75, 7.81, 8.62], "notes_on_hse06": ["At 4 of the 6 sites it lies within the conduction band."]}, {"from_charge": "−2", "to_charge": "−1", "above_valence_edge_in_hse06_ev": {"mean": 3.7, "standard_deviation": 0.48, "sites": 6}, "below_conduction_edge_in_hse06_ev": {"mean": 3.8, "standard_deviation": 0.44, "sites": 6}, "above_valence_edge_by_site_in_hse06_ev": [4.42, 3.93, 3.41, 3.51, 3.05, 3.85]}], "u_by_charge_in_hse06_ev": {"−1": {"mean": 3.73, "standard_deviation": 0.62, "sites": 3}}, "states_in_hse06": [{"charge": "0", "sites_by_where_its_carriers_lie": {"on or beside the defect": 5, "some trapped elsewhere in the film": 1}, "sites_where_it_is_the_lowest_of_the_charges_tried_somewhere_in_the_gap": 6, "sites_by_unpaired_electrons": {"1": 6}, "sites_by_element_with_most_spin": {"O": 5, "Au": 1}, "the_guests_spin_and_bonds_are_of": "the 5 of these sites with no carrier elsewhere", "spin_on_the_added_Au_where_the_state_has_unpaired_electrons": {"mean": 0.17, "standard_deviation": 0.15, "sites": 5}, "bonds_of_the_added_Au": {"O": {"mean_number": 4.0, "mean_length_angstrom": 1.95}}, "formation_energy_in_r2scan_ev": {"mean": 11.74, "standard_deviation": 0.39, "sites": 6}}, {"charge": "−1", "sites_by_where_its_carriers_lie": {"on or beside the defect": 6}, "sites_where_it_is_the_lowest_of_the_charges_tried_somewhere_in_the_gap": 6, "sites_by_unpaired_electrons": {"0": 6}, "bonds_of_the_added_Au": {"O": {"mean_number": 4.0, "mean_length_angstrom": 1.96}}, "formation_energy_in_r2scan_ev": {"mean": 13.42, "standard_deviation": 0.43, "sites": 6}}, {"charge": "−2", "sites_by_where_its_carriers_lie": {"on or beside the defect": 6}, "sites_where_it_is_the_lowest_of_the_charges_tried_somewhere_in_the_gap": 6, "sites_by_unpaired_electrons": {"1": 6}, "sites_by_element_with_most_spin": {"Au": 6}, "spin_on_the_added_Au_where_the_state_has_unpaired_electrons": {"mean": 0.56, "standard_deviation": 0.02, "sites": 6}, "bonds_of_the_added_Au": {"O": {"mean_number": 3.3, "mean_length_angstrom": 2.09}}, "formation_energy_in_r2scan_ev": {"mean": 18.2, "standard_deviation": 0.45, "sites": 6}}], "film": {"cells": 6, "atoms_in_a_cell": {"O": 72, "Si": 36}, "atoms_of_all_its_cells_by_number_of_bonds_in_r2scan": {"O": {"2": 432}, "Si": {"4": 216}}, "density_in_r2scan_rvv10_g_per_cm3": 2.26, "static_dielectric_constant_in_r2scan": 3.8, "electronic_dielectric_constant_in_r2scan": 2.14, "gap_in_hse06_ev": 7.49, "gap_in_r2scan_ev": 6.37, "cells_found_to_trap_one_hole_stably_with_nothing_added_in_hse06": "2 of 6", "cells_found_to_trap_one_electron_stably_with_nothing_added_in_hse06": "1 of 6"}, "notes_on_the_results": {"warnings": ["HSE06 often shares a hole between two O in silica, as at five of our six sites of Al there, where spin resonance finds it on one."]}, "run_times": ["a batch of r²SCAN relaxations in our DFT code, 92 runs (108 atoms): 15 to 1,073 s each on 16 vCPUs (AMD EPYC, Intel Xeon).", "a batch of r²SCAN single points in our DFT code, 6 runs (108 atoms): 9 to 12 s each on 16 vCPUs (AMD EPYC).", "a batch of HSE06 relaxations in our DFT code, 32 runs (108 atoms): 70 to 4,219 s each on 16 vCPUs (AMD EPYC).", "a batch of HSE06 single points in our DFT code, 12 runs (108 atoms): 28 to 793 s each on 16 vCPUs (AMD EPYC)."]}